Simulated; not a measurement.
{"formula": "BaTa6O16", "space_group": "Amm2", "property": "Seebeck coefficient against doping and temperature", "of": {"carriers": "electrons"}, "method": {"name": "Boltzmann equation at a constant relaxation time, on r²SCAN's bands with spin–orbit coupling", "program": "The DFT code and BoltzTraP2 26.3.1", "known_error": "In our only tests with gaps over 1 eV in r²SCAN, on three oxides and TiCoSb, whose gaps reach 2.2 eV, it fell short of all 14 measured coefficients, typically by a third. Our checks add no k-points between the lines that a note describes, so a value can occasionally be off by several times what they show, above all where many bands cross near an edge, as in a supercell."}, "notes": ["Each mass is that of one parabolic band with as many electrons and the same conductivity or Seebeck coefficient.", "The values without an axis are for grains of all orientations side by side.", "While one sign of carrier conducts, the coefficient depends on how the relaxation time changes with energy, and not on its length. The second set of values has scattering in proportion to the density of states, which in doped crystals missed measurements by more, nearly always falling short, and sometimes had the wrong sign.", "The highest power factor is sought among the dopings of 10¹⁷ to 10²¹ per cm³ that give the coefficient the carriers' own sign, and leave the Fermi level within 0.5 eV of the gap.", "Doping only moves the Fermi level in the static crystal's bands, which is crude at 10²¹ per cm³. Phonon drag and polarons are left out, and whether the crystal can be so doped or so heated isn't calculated.", "The remaining notes are on the crystal's structure and ground state.", "The gap in r²SCAN is typically 20 to 30% too narrow, by our tests."], "values": {"net_doping_per_cm3": [1e+18, 1e+19, 1e+20, 1e+21], "seebeck_coefficient_microvolt_per_K": {"300 K": [-556, -359, -176, -45], "600 K": [-646, -448, -254, -87], "900 K": [-695, -497, -300, -121]}, "seebeck_coefficient_with_scattering_by_density_of_states_microvolt_per_K": {"300 K": [-495, -300, -127, -30], "600 K": [-600, -403, -214, -59], "900 K": [-653, -455, -261, -84]}, "seebeck_coefficient_by_axis_microvolt_per_K": {"a": {"300 K": [-570, -374, -190, -46], "600 K": [-659, -461, -266, -91], "900 K": [-705, -507, -310, -126]}, "b": {"300 K": [-525, -327, -137, -33], "600 K": [-595, -397, -202, -50], "900 K": [-639, -441, -245, -73]}, "c": {"300 K": [-524, -328, -149, -49], "600 K": [-625, -428, -237, -82], "900 K": [-682, -484, -289, -117]}}, "conductivity_over_relaxation_time_1e18_per_ohm_m_s": {"300 K": [0.036, 0.36, 3.4, 27], "600 K": [0.032, 0.31, 3.1, 27], "900 K": [0.029, 0.29, 2.9, 26]}, "conductivity_over_relaxation_time_by_axis_1e18_per_ohm_m_s": {"a": {"300 K": [0.074, 0.74, 7.4, 71], "600 K": [0.073, 0.73, 7.3, 70], "900 K": [0.071, 0.71, 7.0, 67]}, "b": {"300 K": [0.026, 0.26, 2.2, 7.1], "600 K": [0.016, 0.16, 1.5, 7.1], "900 K": [0.012, 0.12, 1.1, 6.4]}, "c": {"300 K": [0.0076, 0.074, 0.62, 4.2], "600 K": [0.0053, 0.053, 0.49, 3.9], "900 K": [0.0045, 0.045, 0.44, 3.7]}}, "fermi_level_above_the_conduction_band_bottom_eV": {"300 K": [-0.1, -0.04, 0.03, 0.2], "600 K": [-0.26, -0.14, -0.01, 0.19], "900 K": [-0.44, -0.26, -0.08, 0.17]}, "conductivity_mass_in_electron_masses": {"300 K": [0.78, 0.79, 0.83, 1.0], "600 K": [0.89, 0.9, 0.92, 1.0], "900 K": [0.97, 0.97, 0.99, 1.1]}, "seebeck_mass_in_electron_masses": {"300 K": [1.6, 1.6, 1.7, 1.5], "600 K": [1.6, 1.6, 1.6, 1.5], "900 K": [1.6, 1.6, 1.6, 1.5]}, "highest_power_factor_over_relaxation_time_1e10_W_per_m_K2_s": {"300 K": 11, "600 K": 25, "900 K": 40}, "doping_at_that_power_factor_per_cm3": {"300 K": 2e+20, "600 K": 4e+20, "900 K": 6e+20}, "seebeck_coefficient_at_that_power_factor_microvolt_per_K": {"300 K": -142, "600 K": -155, "900 K": -159}, "gap_of_these_bands_eV": 2.73}, "structure": {"cell": {"a": 3.882, "b": 10.283, "c": 15.124}, "sites": [["Ba", "2a", 0, 0, -0.0001], ["Ta", "2b", 0.5, 0, 0.1943], ["Ta", "2b", 0.5, 0, 0.4074], ["Ta", "4e", 0.5, 0.1852, 0.5848], ["Ta", "4e", 0.5, 0.1858, 0.8334], ["O", "2a", 0, 0, 0.1856], ["O", "2a", 0, 0, 0.4032], ["O", "2b", 0.5, 0, 0.5427], ["O", "2b", 0.5, 0, 0.8777], ["O", "4d", 0, 0.1763, 0.8515], ["O", "4d", 0, 0.1908, 0.5812], ["O", "4e", 0.5, 0.1225, 0.2944], ["O", "4e", 0.5, 0.1269, 0.0951], ["O", "4e", 0.5, 0.1504, 0.7112], ["O", "4e", 0.5, 0.1983, 0.4473]], "relaxed_in": "r²SCAN", "starting_structure": "a calculated one from the Materials Project"}, "ground_state": {"method": "r²SCAN", "program": "dft", "energy_above_hull_meV_per_atom": 7, "magnetic_order": "none"}, "notes_on_the_results": {"notes": ["The bands have a gap of 2.73 eV, against a gap of 2.75 eV without spin–orbit coupling.", "Within 0.3 eV of their bottom, the conduction bands have minima at the zone-boundary point k = (0, 0.5, 0.5) (2 valleys), at Γ (one valley, 0.05 eV higher), at the zone-boundary point k = (0, 0, 1) (one valley, 0.08 eV higher), at a point near k = (0, 0.21, 0) (2 valleys, with one spin, 0.12 eV higher) and further off at other points. Here k is in the reciprocal axes of the conventional cell. Valleys with a barrier of under 15 meV between them count as one. Where the coupling parts the spins, a valley that is named for a point may lie beside it. Where two bands cross, the interpolation can make the crossing look like a valley.", "The sums count the calculated bands' states within 1.2 eV of the band edges, with BoltzTraP2's limit on the Fermi function's argument (fd._FD_XMAX) set to 60. For the second set, our script finds the mean squared velocity at each energy in bins of 0.005 meV, on up to eight randomly shifted k-meshes.", "BoltzTraP2 interpolated the bands from 923 k-points that symmetry leaves distinct, and misses further points near the edges by about 1 meV. The crystal's lattice planes lie up to 8.5 Å apart, so each k-point near a band edge was put on a line of 16 across the zone, at right angles to those planes. As a check, the sums were repeated with lines of half as many, with other random shifts. That changes the given tables of Seebeck coefficients and conductivities by 1% or less, with a coefficient's size taken as at least 86 μV/K and at most 500."]}, "run_times": {"this_property": ["r²SCAN+SOC single point with band energies, 7 runs (23 atoms, 40 k-points): from 49 s (bands at 33 k-points) to 6.6 min (bands at 161 k-points) on 16 vCPUs, summing to 25 min.", "BoltzTraP2, band interpolation and Boltzmann transport, 2 runs (23 atoms, 34 bands): 18 s (431 irreducible k-points) and 26 s (923 irreducible k-points) on 4 vCPUs (AMD EPYC).", "BoltzTraP2, band interpolation and search for valleys (23 atoms, 34 bands, 283 irreducible k-points): 3 s on 4 vCPUs (AMD EPYC).", "Together these used 6.8 vCPU-hours."]}}